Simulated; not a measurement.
{"formula": "V3Br7Cl", "space_group": "P3m1", "property": "relaxed structure and formation energy", "method": {"name": "r²SCAN+U+rVV10 (U = 1 eV on V)", "program": "dft", "known_error": "On oxides and halides with a U in our tests, it missed measured formation enthalpies by 0.03 eV per atom and volumes by 2% on average. Its competing phases and elements may have used any of our builds. Put on one zero, their energies agreed within 0.13 meV per atom in nine of ten, but about one magnetic run in fifty ended in another state."}, "notes": ["A learned potential took the relaxation's first steps, and DFT finished it. No distortion of lower symmetry was looked for, except any that an order of spins or orbitals brings, so the crystal may be unstable against one.", "The hull is built from a list of measured and predicted phases of these elements, in the same method. Most of those were relaxed by a learned potential and then loosely by DFT, which in a few left the potential's cell as it was.", "The energies of the metals with a U, and of O₂, F₂ and Cl₂, each have a shift that is fitted to measured formation enthalpies.", "The states at the Fermi level are averaged over about 0.1 eV.", "A label such as Br1 counts that element's sites, in the structure's order.", "The formation energy is relative to V's fitted energy, solid Br₂ and Cl₂'s fitted energy.", "r²SCAN+U+rVV10 can choose the wrong magnetic order, or give one to a crystal that really has none."], "caution": "Some of these results are doubtful; see the notes after them.", "values": {"formation_energy_eV_per_atom": -1.132, "energy_above_hull_meV_per_atom": 16, "band_gap_eV": 0.0, "states_at_fermi_level_per_eV_per_atom": 0.58, "unenhanced_sommerfeld_coefficient_mJ_per_K2_per_mol_of_atoms": 1.38, "density_g_per_cm3": 4.35, "volume_Å3_per_atom": 25.97, "magnetic_order": "ferromagnetic", "kind_of_order_is_decided_in_this_method": false, "net_moment_μB_per_formula_unit": 7.0, "dimensions_of_bonding": 2, "is_polar": true, "nearest_neighbours_Å": {"V–Cl": 2.51, "V–Br": 2.54}, "neighbours": {"V": "1 Cl at 2.51 Å and 5 Br (2 at 2.54, 2 at 2.55 and 1 at 2.62 Å) [VClBr₅ octahedron, angles 87 to 94°]", "Br1": "3 V at 2.62 Å", "Br2": "2 V at 2.54 Å (92° apart)", "Br3": "2 V at 2.55 Å (94° apart)", "Cl": "3 V at 2.51 Å"}, "shortest_distances_of_other_pairs_Å": {"V–V": 3.66}, "lowest_mixture_of_other_formulas": [{"formula": "VBr3", "space_group": "P-1", "share_of_atoms": 0.727, "formation_energy_eV_per_atom": -1.048, "structure_is_by_analogy": true}, {"formula": "VBr2", "space_group": "P-3m1", "share_of_atoms": 0.136, "formation_energy_eV_per_atom": -1.209, "structure_is_from": "the Materials Project"}, {"formula": "VCl2", "space_group": "P-3m1", "share_of_atoms": 0.136, "formation_energy_eV_per_atom": -1.623, "structure_is_from": "the Materials Project"}], "energy_above_that_mixture_meV_per_atom": 16}, "structure": {"cell": {"a": 7.394, "c": 6.034}, "sites": [["V", "3d", 0.1682, 0.8318, 0], ["Br", "1a", 0, 0, 0.2476], ["Br", "3d", 0.4954, 0.5046, 0.2389], ["Br", "3d", 0.8371, 0.1629, 0.7651], ["Cl", "1b", "1/3", "2/3", 0.7774]], "relaxed_in": "r²SCAN+U+rVV10 (U = 1 eV on V)", "before_relaxation": {"source": "a guess, made by putting other elements into another crystal's structure, and relaxing or resizing it with learned potentials", "space_group": "P3m1", "cell": {"a": 7.467, "c": 7.045}, "sites": [["V", "3d", 0.1682, 0.8318, 0], ["Br", "1a", 0, 0, 0.21], ["Br", "3d", 0.4942, 0.5058, 0.2032], ["Br", "3d", 0.8396, 0.1604, 0.7987], ["Cl", "1b", "1/3", "2/3", 0.8141]]}}, "notes_on_the_results": {"notes": ["Through its 5 Br and 1 Cl, V shares edges with 4 V.", "The strongest bonds, judged by their lengths, form layers, and the shortest contact between those is Br–Br at 3.76 Å.", "Another structure of this formula, one built by analogy with a form of Nb₃Br₇Cl, in space group Cm, lies 1 meV per atom below the crystal, which counts as a tie, and has nearly the same volume.", "The magnetic order is undecided, since the lowest states are too close to rank with confidence.", "Occupations of the d shells' natural orbitals, out of 1 for each spin, with U = 1 eV on V: V, majority 0.99 × 2, 0.49, 0.32, 0.21 and minority 0.21, 0.17, 0.07, 0.04 × 2.", "The electrons with a U may settle in several states, and this is the lowest that a search found in this cell.", "Its Fermi level lies about 0.3 eV above a gap of about 0.6 eV, with 1 electron between them for every 11 atoms.", "The crystal comes out as a metal with its U, which suits insulators: a U favours moments, and an order of charges or orbitals that would open a gap can be missed."]}, "run_times": {"relaxation_and_ground_state": ["The learned potential PET-OMat, first guess at the structure, which DFT may not use (11 atoms): 9 s on 4 vCPUs (AMD EPYC).", "r²SCAN+U+rVV10 single point, 8 runs (11 atoms): from 8 s (3×3×3 k-mesh, spin-polarised, light settings) to 30 s (36 k-points, spin-polarised) on 4 vCPUs (AMD EPYC), summing to 1.9 min.", "r²SCAN+U+rVV10 single point, 11 runs (spin-polarised, light settings): from 7 s to 47 s (both of those: 22 atoms, 36 k-points) on 16 vCPUs (AMD EPYC), summing to 3.9 min.", "r²SCAN+U+rVV10 search for the lowest filling of the orbitals, 2 runs (11 atoms, 9 k-points, spin-polarised, light settings): 14 to 58 s each on 4 vCPUs (AMD EPYC).", "r²SCAN+U+rVV10 relaxation, 7 runs (spin-polarised): from 16 s (11 atoms, 150 k-points, 2 steps) to 2.5 min (22 atoms, 72 k-points, 6 steps) on 16 vCPUs, summing to 7.5 min.", "r²SCAN+U+rVV10 single point (22 atoms, 36 k-points, spin-polarised, light settings): 31 s on 16 vCPUs (AMD EPYC).", "r²SCAN+U+rVV10 single point with band energies, 2 runs (11 atoms, 384 k-points, spin-polarised): 24 s (bands at 46 k-points) and 37 s (bands at 116 k-points) on 16 vCPUs (AMD EPYC).", "Together these used 3.6 vCPU-hours."]}}